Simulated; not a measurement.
{"formula": "SrCu2O3", "space_group": "Cmmm", "property": "band gap and magnetic moments under pressure", "method": {"name": "r²SCAN, from cells of slightly less and more volume with the shape and atoms relaxed, at 0 K", "program": "dft", "known_error": "In our tests of r²SCAN on nine mostly stiff crystals without moments, the gap's dE/d ln V was on average 1.0 eV from the measured one and its dE/dP 7 meV per GPa, though a soft crystal's error per GPa can be many times that, and those tests say nothing of a magnet's slopes."}, "notes": ["The remaining notes are on the crystal's structure and ground state.", "The measured crystal that matches it was made under high pressure, and may be only metastable at normal pressure.", "r²SCAN can choose the wrong magnetic order, or give one to a crystal that really has none."], "caution": "Some of these results are doubtful; see the notes after them.", "values": {"gap_slope_with_pressure_meV_per_GPa": 1.8, "gap_slope_with_log_volume_eV": -0.16, "least_direct_gap_slope_with_log_volume_eV": -0.4, "log_moment_slope_with_log_volume": 0.08, "hydrostatic_bulk_modulus_GPa": 89.6}, "structure": {"cell": {"a": 3.92, "b": 11.526, "c": 3.504}, "sites": [["Sr", "2a", 0, 0, 0], ["Cu", "4j", 0, 0.3347, 0.5], ["O", "2c", 0.5, 0, 0.5], ["O", "4j", 0, 0.1703, 0.5]], "relaxed_in": "r²SCAN", "starting_structure": "a calculated one from the Materials Project"}, "ground_state": {"method": "r²SCAN", "program": "dft", "energy_above_hull_meV_per_atom": 8, "band_gap_eV": 1.1, "magnetic_order": "antiferromagnetic"}, "notes_on_the_results": {"notes": ["With 2% less and more volume (steps of 0.02 in ln V), and the shape and atoms relaxed, in the same magnetic order, the pressure changes by +1.87 and −1.72 GPa, which is a bulk modulus of 89.6 GPa. Each 1% of volume changes a by 0.18%, b by 0.11% and c by 0.71%.", "The r²SCAN gap changes by +3 meV when squeezed and by −4 meV when stretched, so dE/d ln V is −0.16 eV and dE/dP is 1.8 meV per GPa.", "The least direct gap changes by +8 meV when squeezed and by −9 meV when stretched, so its dE/d ln V is −0.40 eV and its dE/dP is 4.5 meV per GPa.", "The integral of the spin density's size, which is 0.24 μB per atom, changes by −0.16% when squeezed and by +0.16% when stretched, so d ln m/d ln V is 0.08.", "A slope of under 1 eV in the volume is within the method's error, so even its sign is unsure.", "The remaining notes are on the crystal's structure and ground state.", "The crystal's relaxation began in space group Pmmn with 12 atoms in the primitive cell, and ended within 0.03 Å of the higher symmetry of space group Cmmm.", "Without a U, the gap in r²SCAN of a compound with moments on an open d shell can be several times too narrow."]}, "run_times": {"this_property": ["r²SCAN relaxation in a fixed cell, 6 runs (24 atoms, 144 k-points, spin-polarised): from 19 s (1 step) to 75 s (3 steps) on 16 vCPUs (AMD EPYC), summing to 4.8 min.", "r²SCAN single point with band energies, 3 runs (24 atoms, 144 k-points, spin-polarised): from 17 s (bands at 25 k-points) to 42 s (bands at 34 k-points) on 16 vCPUs, summing to 80 s.", "Together these used 98 vCPU-minutes."]}}